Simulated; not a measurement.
{"formula": "Ca2NiAsN", "space_group": "P4/mmm", "property": "magnetic ground state among collinear orders", "method": {"name": "r²SCAN", "program": "dft", "known_error": "On metals of V to Ni other than oxides and halides in our tests, it told rightly whether a magnet has a net moment or is an antiferromagnet in 82 of 96, made strong magnets' net moments 14% too large on average, and gave moments to 13 of 22 that have no magnetic order. Its competing phases and elements may have used any of our builds. Put on one zero, their energies agreed within 0.13 meV per atom in nine of ten, but about one magnetic run in fifty ended in another state."}, "notes": ["The moments are spins alone, and a site's is that within a sphere whose radius is about 0.4 of its atom's shortest bond.", "The polarisation is averaged over about 0.1 eV.", "This is the lowest state found from seven collinear starts."], "caution": "Some of these results are doubtful; see the notes after them.", "values": {"magnetic_order": "ferromagnetic", "kind_of_order_is_decided_in_this_method": false, "net_moment_μB_per_formula_unit": 0.1, "magnetisation_T": 0.013, "site_moments_μB": {"Ni": 0.06}, "spin_polarisation_at_fermi_level_percent": 2}, "structure": {"cell": {"a": 5.108, "c": 3.487}, "sites": [["Ca", "2e", 0, 0.5, 0.5], ["Ni", "1a", 0, 0, 0], ["As", "1c", 0.5, 0.5, 0], ["N", "1b", 0, 0, 0.5]], "relaxed_in": "r²SCAN", "starting_structure": "a calculated one from the Alexandria database"}, "ground_state": {"method": "r²SCAN", "program": "dft", "energy_above_hull_meV_per_atom": 73}, "notes_on_the_results": {"notes": ["Its moments are too faint for the states to be ranked, so the kind of order isn't decided.", "The pairs that N bridges at over 140° are Ni–N–Ni at 3.49 Å (180°). DFT often gives a metal weak moments that the real one lacks, so this one's may not be real."]}}